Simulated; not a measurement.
{"formula": "MnRhCuGa", "space_group": "F-43m", "property": "optical response and colour of a metal", "method": {"name": "r²SCAN", "program": "dft", "known_error": "In our tests on 21 metals, its reflectance near 633 nm missed the measured one by 4 percentage points in the median, but by 19 to 28 in copper, TiN and AuAl₂, and in an earlier test by 38 in VN."}, "notes": ["The spectrum is that of independent particles, without local fields or spin–orbit coupling. The free electrons' damping isn't calculated, but taken as 0.1 eV. The transitions between bands are smeared by 0.1 eV, and their lifetimes, which would smooth peaks and dips, are left out.", "A reflectance is a flat surface's at normal incidence, and the colour is that of its mirror reflection in daylight. They and ε are means over polarisations. The film is free-standing and has that mean ε, and the sunlight is AM1.5G. The sphere is far smaller than the wavelength, and a value for a range is a mean over photon energy. The dip is the lowest clear local minimum from 390 to 750 nm, and its place is only rough.", "The lowest plasmon is taken as the first energy at which ε₁ rises through zero with an ε₂ under 2, or under 5 if that zero is sharp. The strongest peak of energy loss can lie far higher. Over 8 eV ε₁ often grazes zero, so the plasmon can be many eV wide, and another zero could have counted. Its energy hasn't been tested against measurement.", "The remaining notes are on the crystal's structure and ground state.", "r²SCAN can give a metal moments that are too large, or that the real one lacks, and can choose the wrong order."], "caution": "Some of these results are doubtful; see the notes after them.", "values": {"unscreened_plasma_energy_of_free_electrons_eV": 4.5, "polarisation_of_plasmon_and_onset": "in the direction in which the crystal conducts best", "lowest_plasmon_eV": 14.59, "interband_onset_eV": null, "reflectance_percent": {"450 nm": 51, "550 nm": 51, "633 nm": 49, "650 nm": 50}, "permittivity_at_633_nm": {"ε1": 2.1, "ε2": 17}, "dip_in_reflectance": {"wavelength_nm": 620, "reflectance_percent": 49}, "interband_ε2": {"0.5 eV": 64, "0.75 eV": 53, "1 eV": 33, "1.25 eV": 23, "1.5 eV": 20, "2 eV": 17, "3 eV": 15, "5 eV": 8.6}, "colour_CIELAB": {"L*": 77, "a*": -2, "b*": -1, "C*": 2}, "sunlight_absorbed_by_an_opaque_piece_percent": 40, "daylight_through_a_10_nm_film_percent": 24, "width_of_hyperbolic_range_eV": null, "absorption_of_a_small_sphere_in_water_um2_per_um3": {"400 to 700 nm": 16, "700 to 1350 nm": 5.9}, "mean_interband_ε2_from_800_to_2500_nm": 37}, "structure": {"cell": {"a": 5.99}, "sites": [["Mn", "4a", 0, 0, 0], ["Rh", "4c", 0.25, 0.25, 0.25], ["Cu", "4d", 0.75, 0.75, 0.75], ["Ga", "4b", 0.5, 0.5, 0.5]], "relaxed_in": "r²SCAN", "starting_structure": "a calculated one from the Open Quantum Materials Database"}, "ground_state": {"method": "r²SCAN", "program": "dft", "energy_above_hull_meV_per_atom": 70, "magnetic_order": "antiferromagnetic"}, "notes_on_the_results": {"notes": ["The free electrons' plasma energy is 4.50 eV (5.3 at 41° from c, 5.3 at 36° from b and 2.4 at 55° from a). The plasmon is given for light polarised in the direction in which the crystal conducts best. That polarisation's ε₁ first rises through zero at 1.95 eV, but with an ε₂ of 13 that is too damped to count as a plasmon. The lowest zero that is sharp, or has little loss, is the plasmon at 14.59 eV.", "For light polarised in the direction in which the crystal conducts best, the ε₂ of the transitions between bands is already over 1 at 0.3 eV, the lowest energy that is looked at, so no onset is given. A clear window, in which it stays under 1 just above the plasmon, is looked for only where the plasmon lies under 5 eV.", "At 633 nm, depending on the polarisation, the reflectance runs from 47 to 53%, a contrast of 7 points by the unrounded values.", "The absorption of a small sphere of it in water has no strong, clear peak between 0.5 and 5 eV, but rises to 57 μm² per μm³ by 5 eV. The sphere's plasmon needs ε₁ near −3.5 and a small ε₂.", "From 1.35 eV to 1.95 eV, ε₁ is negative for one polarisation and positive for another, and that is the widest of several such stretches. But to count as hyperbolic it has to be larger in size than ε₂ in both, and no such range is 0.05 eV wide. Within that stretch it comes nearest at 1.84 eV, where ε is −2.9 + 14i at 35° from c and 4.6 + 22i at 55° from a.", "r²SCAN puts the filled d bands of Cu too high, so any transitions from them begin too low, in a true metal by some tenths of an eV. These are the figures of the magnetic order that is given, and can change much with that order. The plasma energy and colour can be far off if the moments are false. Its magnetic order, with its orbitals, has less symmetry than the structure, and so adds to any difference between polarisations. Domains, or warmth, would average that part out.", "The order of its spins splits polarisations that the structure makes alike, so its contrast between polarisations and any hyperbolic range may owe something to that order, and aren't given as values.", "The remaining notes are on the crystal's structure and ground state.", "In its magnetic order, a distortion strains the crystal by up to 0.2% and shifts atoms by up to 0.03 Å, which is averaged out in the structure that is given."]}, "run_times": {"this_property": ["r²SCAN single point with independent-particle optics (8 atoms, 864 k-points, 121 bands, k·p interpolation between the k-points, spin-polarised): 3.5 min on 4 vCPUs (AMD EPYC)."]}}